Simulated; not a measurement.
{"formula": "CoNbTe2", "space_group": "P3m1", "property": "one free layer's structure and bands, and the energy to peel it off the crystal", "method": {"name": "r²SCAN+rVV10", "program": "dft", "known_error": "In our tests its exfoliation energies lay within the wide scatter of measurements for three crystals and 35% under the one measurement for a fourth, the gaps of 11 monolayers were on average a fifth narrower than tunnelling spectra give on a substrate (which itself narrows them), and the ionisation energies of three dichalcogenides were within 0.15 eV of the usual values on a substrate, so that with the narrow gaps their affinities came out 0.4 to 0.6 eV too large, while wide-gap BN's ionisation energy was 1.5 eV too small."}, "notes": ["A layer's two faces differ, and the crystal's layers all point one way, so the free layer's energy includes that of the field across it, which the crystal lacks.", "The layer is polar, so its ionisation energies and affinities are for its lower face and then its upper one, by the heights in its structure.", "The layer's values leave out spin–orbit coupling, which can narrow a gap by several tenths of an eV, and move its edges, where they have Te states.", "The shortest contact between the crystal's layers is Te–Te.", "The layer was relaxed with about 14 Å of vacuum between its images, keeping its symmetry, and wasn't tested for distortions or unstable vibrations. Its cell is converged to about 0.3% by its stress, with any steps made between relaxations in fixed cells.", "The space group and the ground state are the bulk crystal's, as are the sizes of the errors in the later notes, though their warnings about the method hold for the layer too.", "The remaining notes are on the crystal's structure and ground state.", "Without spin–orbit coupling, a narrow gap in r²SCAN+rVV10 of a compound of Sb, Te, Hg or Tl can be too wide as well as too narrow."], "caution": "Some of these results are doubtful; see the notes after them.", "structure": {"free_layer": {"layer_group_in_its_standard_setting": "p3m1", "cell": {"a": 3.993, "b": 3.993, "gamma": 120.0}, "columns": ["element", "x", "y", "height_Å"], "atoms": [["Co", 0.0, 0.0, -0.653], ["Nb", 0.6667, 0.3333, 0.172], ["Te", 0.3333, 0.6667, -1.838], ["Te", 0.0, 0.0, 1.838]], "relaxed_in": "r²SCAN+rVV10"}, "bulk_crystal": {"cell": {"a": 3.987, "c": 6.887}, "sites": [["Co", "1a", 0, 0, 0], ["Nb", "1b", "1/3", "2/3", 0.1216], ["Te", "1a", 0, 0, 0.3644], ["Te", "1c", "2/3", "1/3", 0.8307]], "relaxed_in": "r²SCAN+rVV10", "starting_structure": "a guess, made by putting other elements into another crystal's structure, and relaxing or resizing it with learned potentials"}}, "values": {"exfoliation_energy_meV_per_Å2": 25.7, "exfoliation_energy_meV_per_atom": 89, "layer_band_gap_eV": 0.45, "layer_gap_is_direct": true, "layer_valence_top_at": "Γ", "layer_conduction_bottom_at": "Γ", "layer_ionisation_energy_eV": [4.97, 4.4], "layer_electron_affinity_eV": [4.52, 3.95], "layer_step_in_vacuum_level_eV": 0.57, "layer_magnetic_order": "none", "layer_thickness_between_outermost_nuclei_Å": 3.68, "layer_strain_when_freed_percent": 0.2, "layer_spacing_in_the_crystal_Å": 6.89, "shortest_contact_between_layers_Å": 3.95}, "ground_state": {"method": "r²SCAN+rVV10", "program": "dft", "energy_above_hull_meV_per_atom": 0, "magnetic_order": "none"}, "notes_on_the_results": {"notes": ["Where the edges lie is less sure than the gap, since other valleys may come close.", "The layer's gap in HSE06 isn't given, since that is set up only for a layer with a gap of its own whose two faces' vacuum levels differ by under 0.5 eV.", "In the DFT code's r²SCAN+rVV10, with no dipole correction, the layer's gap is 0.47 eV with spin–orbit coupling and 0.46 eV without. Without the dipole correction, the field of the layer's images can move both these results, so neither can be set against the 0.45 eV that it has with that correction.", "The gap with spin–orbit coupling isn't given as a value, since its run lacks a dipole correction."]}, "run_times": {"this_property": ["r²SCAN+rVV10 single point, 8 runs (4 atoms): from 10 s to 24 s (both of those: 384 k-points) on 4 vCPUs (Intel Xeon), summing to 2.0 min.", "r²SCAN+rVV10 relaxation in a fixed cell, 3 runs (4 atoms, 64 k-points, cell with vacuum, 5 steps): 15 to 17 s each on 4 vCPUs (Intel Xeon), summing to 48 s.", "r²SCAN+rVV10 single point with band energies, 4 runs (4 atoms, 64 k-points, cell with vacuum): from 11 s (bands at 13 k-points) to 23 s (bands at 79 k-points) on 4 vCPUs (Intel Xeon), summing to 66 s.", "r²SCAN+rVV10+SOC single point with band energies (4 atoms, 98 k-points, bands at 7 k-points, cell with vacuum): 27 s on 4 vCPUs (Intel Xeon).", "Together these used 17 vCPU-minutes."]}}